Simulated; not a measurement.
{"material": "amorphous Si₅₂B₃₇Mg₁₁ oxynitride with 17% N", "family": "silicate glasses and oxynitrides", "design": {"base": "Si", "second": "Mg", "second_percent": 11, "third": "B", "third_percent": 37, "fourth": null, "fourth_percent": 0, "nitrogen": 17}, "nominal_atomic_percent": {"B": 14.39, "Mg": 4.28, "N": 10.39, "O": 50.72, "Si": 20.22}, "method": "One cell of this glass, which learned potentials quenched from the melt and DFT then relaxed. One cell's values scatter about the glass's. Springs kept the hot anions from pairing. So fast a quench leaves more disorder than a real glass has, and the composition may really crystallise or unmix. VASP then calculated the cells in r²SCAN+rVV10 at one k-point, without spin. A cell counts as relaxed if no force is over 0.15 eV/Å. A learned potential proposes how the ions follow a strain or a field, and directions in which it slides are pinned. That can leave one cell's modulus a fifth too high. The moduli are Voigt's averages, an upper bound. Neighbours are counted within 1.32 times the cation's usual distance to its three nearest anions, and their means are over the cations. The mean bond length averages each kind of bond's median. The formation energy is from the elements' crystals and molecules, whose runs had their own cutoff and k-meshes, with no correction. The electrons' responses are plain r²SCAN's. The spectrum is of independent electrons on a finer mesh, with the empty bands raised by HSE06's shift. Tauc's line is fitted where α is 30,000 to 200,000 per cm, and no gap is given where it ends well below the cells' lowest transitions. The index is at 633 nm, from ε∞ in a finite field, with that spectrum's dispersion.", "check_against_measurements": {"summary": "Against measurements on dense films and bulk glasses of oxides and oxynitrides, this method's mean error, and its root-mean-square error in a change, were: density 1% low and 5% (45 cases); Young's modulus 18% low and 21% (29 cases); index 1% high and 3% (34 cases); dielectric constant κ 3% low and 37% (76 cases); Tauc gap 13% low and 23% (31 cases, and 1 with no value). Over amorphous materials of all sorts, they were 1% high and 2% for 50 bond lengths, and 1% high and 13% for 53 coordination numbers. No formation energy or thermal conductivity was compared.", "properties": {"density": {"bar": "met", "least_change_taken_as_resolved": "12%"}, "Young's modulus": {"bar": "missed, with an error in a change of 21% (23% among films), against a bar of 11% and 64% for predicting no change", "least_change_taken_as_resolved": "26%"}, "refractive index": {"bar": "missed, with an error in a change of 4.1% among films, against a bar of 3.5% and 19% for predicting no change", "least_change_taken_as_resolved": "7%"}, "dielectric constant κ": {"bar": "missed, with an error in a change of 37% (45% among films), against a bar of 15% and 90% for predicting no change", "least_change_taken_as_resolved": "57%"}, "Tauc gap": {"bar": "missed, with an error in a change of 23%, against a bar of 9% and 39% for predicting no change", "least_change_taken_as_resolved": "26%"}, "mean bond length": {"bar": "missed, with an error in a change of 2.7% among films, against a bar of 2% and 22% for predicting no change", "least_change_taken_as_resolved": "4%"}, "mean coordination number": {"bar": "missed, with an error in a change of 13% (15% among films), against a bar of 10% and 69% for predicting no change", "least_change_taken_as_resolved": "17%"}}}, "caution": "Some of these results are doubtful; see the notes after them.", "atoms_in_the_cell": {"B": 14, "Mg": 4, "N": 10, "O": 50, "Si": 20}, "density_g_per_cm3": 2.403, "youngs_modulus_gpa": 72.197, "mean_coordination": 3.684, "mean_bond_length_angstrom": 1.626, "formation_energy_ev_per_atom": -2.441, "bulk_modulus_gpa": 50.835, "shear_modulus_gpa": 28.575, "failures": [], "structure_from_the_learned_potential": {"cubic_cell_side_angstrom": 10.692, "positions_angstrom": {"B": [[9.827, 2.443, 6.649], [2.775, 1.385, 4.53], [3.518, 1.766, 6.783], [9.202, 6.595, 8.204], [5.585, 8.529, 8.99], [8.529, 5.862, 3.122], [6.826, 8.625, 6.816], [2.022, 10.022, 5.462], [10.638, 4.368, 2.822], [0.195, 7.944, 9.577], [2.624, 5.763, 5.219], [4.391, 4.62, 9.332], [8.918, 4.772, 1.019], [4.695, 7.35, 0.324]], "Mg": [[4.574, 10.254, 3.296], [0.152, 4.659, 5.922], [8.324, 1.449, 9.054], [0.737, 7.529, 6.622]], "N": [[9.38, 5.033, 2.327], [9.721, 4.354, 10.543], [9.332, 1.094, 7.007], [9.605, 6.385, 6.867], [7.045, 10.107, 6.628], [0.245, 3.039, 7.251], [0.673, 3.552, 1.796], [6.676, 2.392, 6.577], [7.184, 4.827, 6.327], [5.782, 8.005, 10.336]], "O": [[4.507, 0.795, 6.888], [9.156, 3.141, 5.646], [3.542, 2.504, 1.359], [3.42, 7.365, 10.557], [6.1, 2.745, 1.592], [1.658, 5.902, 6.119], [9.915, 9.467, 6.87], [10.492, 1.436, 3.23], [0.897, 0.707, 8.507], [0.343, 4.411, 4.057], [6.207, 8.029, 7.887], [4.506, 4.512, 2.708], [4.665, 4.37, 10.651], [7.99, 1.156, 2.459], [6.213, 8.818, 2.288], [7.57, 6.628, 2.505], [1.965, 8.771, 5.804], [1.517, 1.056, 1.114], [1.337, 3.053, 9.79], [7.443, 7.759, 5.957], [8.665, 5.935, 4.469], [3.158, 2.179, 5.549], [4.977, 6.75, 1.51], [7.614, 4.936, 0.515], [3.726, 10.413, 1.662], [9.255, 0.376, 10.244], [8.1, 5.924, 8.743], [7.702, 3.425, 8.824], [3.338, 5.398, 8.915], [1.359, 7.385, 8.985], [3.829, 0.982, 10.093], [8.212, 8.83, 0.428], [2.247, 1.969, 3.468], [5.377, 6.72, 3.972], [5.66, 1.038, 3.714], [2.966, 10.646, 4.587], [6.292, 1.036, 8.738], [8.891, 10.455, 4.524], [1.475, 5.491, 0.088], [3.828, 5.026, 5.37], [7.162, 3.224, 3.897], [0.17, 8.901, 10.528], [6.181, 10.579, 0.278], [9.714, 7.508, 9.077], [5.233, 4.179, 8.337], [4.829, 9.643, 8.832], [2.701, 6.318, 3.916], [9.806, 9.978, 2.014], [1.129, 0.308, 5.945], [2.893, 2.282, 7.867]], "Si": [[4.174, 5.584, 3.86], [9.284, 0.401, 3.054], [5.194, 0.255, 9.733], [6.09, 7.19, 2.609], [6.102, 0.858, 7.065], [6.658, 1.974, 2.926], [6.584, 3.814, 7.587], [4.717, 3.576, 1.397], [3.147, 0.978, 0.92], [8.151, 6.243, 5.969], [0.679, 4.061, 0.181], [7.55, 3.365, 5.43], [2.395, 6.381, 9.815], [1.329, 2.333, 8.343], [0.121, 0.168, 7.207], [9.562, 9.776, 0.41], [8.277, 4.678, 9.733], [6.662, 9.081, 0.684], [8.683, 10.411, 6.116], [1.057, 2.009, 2.369]]}}, "structure_relaxed_by_dft": {"cubic_cell_side_angstrom": 10.655, "positions_angstrom": {"B": [[9.788, 2.446, 6.632], [2.801, 1.356, 4.495], [3.52, 1.78, 6.744], [9.154, 6.574, 8.183], [5.571, 8.479, 8.979], [8.505, 5.847, 3.103], [6.807, 8.587, 6.803], [2.052, 9.972, 5.457], [10.62, 4.372, 2.815], [0.184, 7.939, 9.528], [2.617, 5.719, 5.236], [4.358, 4.619, 9.301], [8.88, 4.74, 1.016], [4.656, 7.345, 0.354]], "Mg": [[4.564, 10.187, 3.242], [0.132, 4.645, 5.908], [8.301, 1.45, 9.017], [0.732, 7.502, 6.624]], "N": [[9.359, 5.022, 2.311], [9.676, 4.314, 10.497], [9.307, 1.085, 6.982], [9.566, 6.354, 6.851], [7.018, 10.061, 6.604], [0.23, 3.046, 7.246], [0.696, 3.558, 1.786], [6.641, 2.382, 6.535], [7.139, 4.812, 6.284], [5.758, 7.969, 10.335]], "O": [[4.481, 0.784, 6.877], [9.121, 3.135, 5.616], [3.508, 2.493, 1.335], [3.389, 7.361, 10.519], [6.069, 2.713, 1.553], [1.651, 5.867, 6.134], [9.906, 9.423, 6.854], [10.43, 1.467, 3.217], [0.931, 0.71, 8.465], [0.367, 4.413, 4.051], [6.212, 7.985, 7.882], [4.511, 4.471, 2.72], [4.616, 4.387, 10.627], [7.942, 1.113, 2.445], [6.184, 8.804, 2.305], [7.547, 6.618, 2.484], [1.991, 8.734, 5.858], [1.477, 1.047, 1.085], [1.369, 3.062, 9.756], [7.419, 7.736, 5.922], [8.634, 5.911, 4.448], [3.182, 2.175, 5.497], [4.908, 6.76, 1.561], [7.559, 4.891, 0.522], [3.698, 10.362, 1.615], [9.251, 0.404, 10.215], [8.052, 5.898, 8.727], [7.663, 3.398, 8.782], [3.31, 5.398, 8.872], [1.339, 7.381, 8.913], [3.797, 0.992, 10.024], [8.196, 8.821, 0.431], [2.243, 1.904, 3.432], [5.389, 6.668, 4.001], [5.611, 1.031, 3.691], [3.003, 10.578, 4.576], [6.273, 1.034, 8.706], [8.874, 10.398, 4.512], [1.43, 5.514, 0.069], [3.833, 4.978, 5.385], [7.136, 3.205, 3.856], [0.185, 8.885, 10.488], [6.159, 10.55, 0.281], [9.656, 7.504, 9.049], [5.214, 4.165, 8.326], [4.813, 9.593, 8.808], [2.706, 6.278, 3.922], [9.798, 9.936, 2.023], [1.147, 0.314, 5.9], [2.893, 2.325, 7.813]], "Si": [[4.177, 5.542, 3.875], [9.255, 0.396, 3.05], [5.168, 0.256, 9.696], [6.067, 7.168, 2.628], [6.077, 0.849, 7.033], [6.621, 1.955, 2.895], [6.545, 3.803, 7.548], [4.689, 3.559, 1.385], [3.107, 0.971, 0.885], [8.121, 6.221, 5.943], [0.678, 4.059, 0.172], [7.515, 3.358, 5.392], [2.369, 6.387, 9.762], [1.339, 2.345, 8.31], [0.143, 0.177, 7.167], [9.551, 9.762, 0.417], [8.23, 4.644, 9.702], [6.644, 9.056, 0.696], [8.659, 10.357, 6.104], [1.046, 2.006, 2.352]]}}, "notes_on_the_results": {"known_limit": "Over the 6 cells of amorphous Si₅₂B₃₇Mg₁₁ oxynitride with 17% N, 5 of the 86 B atoms have only two neighbours. The learned potential's fast quench often leaves such atoms, so boron's coordination here, and the properties that depend on it, needn't be a real glass's."}, "run_times": ["melt and quench on the learned potential PET-MAD-S 1.6 (with VASP's single points, to correct its pressure), 6 runs (98 to 103 atoms): 6,618 to 7,263 s each on 4 vCPUs (AMD EPYC).", "r²SCAN+rVV10 relaxation in VASP, 6 runs (98 to 103 atoms): 182 to 350 s each on 16 vCPUs (AMD EPYC, Intel Xeon).", "r²SCAN response to a field in VASP, 4 runs (98 to 102 atoms): 997 to 1,699 s each on 16 vCPUs (AMD EPYC).", "r²SCAN+rVV10 force constants in VASP, 4 runs (98 to 102 atoms): 416 to 735 s each on 16 vCPUs (AMD EPYC, Intel Xeon).", "r²SCAN+rVV10 elastic constants in VASP, 6 runs (98 to 103 atoms): 388 to 953 s each on 16 vCPUs (AMD EPYC).", "HSE06 levels in VASP, 4 runs (98 to 102 atoms): 158 to 179 s each on 16 vCPUs (AMD EPYC, Intel Xeon).", "r²SCAN optical spectrum in VASP, 4 runs (98 to 102 atoms): 373 to 710 s each on 16 vCPUs (AMD EPYC, Intel Xeon).", "r²SCAN response to a field in VASP (again, by damped steps, as the Born charges had missed their sum rule) (102 atoms): 2,164 s on 16 vCPUs (AMD EPYC)."]}